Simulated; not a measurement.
{"material": "monolayer phosphorene on Al(100)", "family": "contacts to monolayer semiconductors", "design": {"channel": "phosphorene", "contact": "Al", "face": "(100)"}, "system": "monolayer phosphorene on Al(100)", "channel": "phosphorene", "contact": "Al", "contact_structure": "fcc", "contact_face": "(100)", "method": "One unstrained sheet on a slab of the contact, relaxed in r²SCAN+rVV10 by our DFT code, with 0.1 eV of Gaussian smearing, from a structure that the learned potential PET-MAD had chosen and relaxed. The free sheet's HSE06 band edges, with spin–orbit shifts from r²SCAN in VASP, are placed by the electrostatic potential at the sheet's innermost atoms. The values are the cells' weighted mean.", "check_against_measurements": {"summary": "Against published spectra of 18 monolayers on clean conductors (such as those of Bruix et al.), hole barriers were 0.20 eV off (root mean square, and 0.64 at worst), and the change from one channel to another 0.13 eV off, while three monolayer transistors' electron barriers (Xing et al. and Liu et al.) were 0.16 to 0.63 eV under the calculated ones. The change from one contact to another is much less sure: in those spectra it was 0.23 eV off, no better than predicting no change (0.20), and in devices, mostly of thicker flakes that were calculated as one sheet, it was 0.34 eV off against 0.42, a gain that rests on one laboratory's series, with only 5 of 14 large calculated changes measured at half their size or more. One more measured contact gave no result, as its relaxation didn't settle. A later comparison, with one spectrum each of MoSSe, WSSe, PtTe₂, phosphorene, arsenene and PbI₂ (such as that of Sakano et al.), was worse: their hole barriers were 0.38 eV off (0.73 for phosphorene), and a change of channel 0.41 eV, against 0.73 for predicting none. Beyond those, only the dichalcogenides of Mo and W, PtSe₂, InSe and GaSe were compared. The other properties, the metallic compounds and most of the other contacts weren't.", "properties": {"electron barrier": {"bar": "missed, with an error of 0.23 eV in a change of contact in spectra, against 0.20 for predicting no change, though it met the bar in devices and, over all the spectra, for a change of channel", "least_change_taken_as_resolved": "0.45 eV"}, "hole barrier": {"bar": "missed, with an error of 0.23 eV in a change of contact in spectra, against 0.20 for predicting no change, though it met the bar in devices and, over all the spectra, for a change of channel", "least_change_taken_as_resolved": "0.45 eV"}}, "failed": {"a barrier's change between two contacts, against spectra": "an error in a change of 0.23 eV, against a bar of 0.40 and 0.20 for predicting no change, though it beat that against devices"}}, "limits": "This is an ideal, clean and static contact to an undoped sheet, unlike a metal that is evaporated straight onto one. The free sheet's edges are moved rigidly, which leaves out the contact's screening of the gap and the mixing of their states. Barriers read from transistors can be far lower. Only pure Fe, Co and Ni have spin, and no charge density wave is looked for, though a contact's free top layer can relax into one. The sheet can shift one thin slab's work function by up to about 0.3 eV.", "caution": "Some of these results are doubtful; see the notes after them.", "definitions": "The electron barrier is the sheet's conduction edge less the Fermi level, and the hole barrier the Fermi level less its valence edge. The spacing is between the two facing planes of atoms. The work of separation parts the two without letting either relax.", "free_sheet": {"structure": "black phosphorus", "lattice_A": [3.287, 4.587], "ionisation_energy_eV": 5.432, "electron_affinity_eV": 3.915}, "values": {"electron_barrier_eV": 0.468, "hole_barrier_eV": 1.05, "work_function_of_slab_underside_eV": 4.438, "vacuum_level_change_on_adding_sheet_eV": 0.188, "rigid_work_of_separation_J_per_m2": 0.642, "spacing_between_outer_planes_A": 2.584}, "cells": [{"contact_thickness": "5 planes", "contact_strains": [0.0285, -0.0173], "area_A2": 120.59, "weight": 0.5, "values": {"electron_barrier_eV": 0.463, "hole_barrier_eV": 1.054, "work_function_of_slab_underside_eV": 4.441, "vacuum_level_change_on_adding_sheet_eV": 0.185, "rigid_work_of_separation_J_per_m2": 0.683, "spacing_between_outer_planes_A": 2.566}, "largest_force_eV_per_A": 0.02, "structure_from_learned_potential": {"cell_A": [[0.0, 9.173, 0.0], [-13.147, -4.587, 0.0], [0.0, 0.0, 26.896]], "symbols": ["P", "P", "P", "P", "P", "P", "P", "P", "P", "P", "P", "P", "P", "P", "P", "P", "P", "P", "P", "P", "P", "P", "P", "P", "P", "P", "P", "P", "P", "P", "P", "P", "Al", "Al", "Al", "Al", "Al", "Al", "Al", "Al", "Al", "Al", "Al", "Al", "Al", "Al", "Al", "Al", "Al", "Al", "Al", "Al", "Al", "Al", "Al", "Al", "Al", "Al", "Al", "Al", "Al", "Al", "Al", "Al", "Al", "Al", "Al", "Al", "Al", "Al", "Al", "Al", "Al", "Al", "Al", "Al", "Al", "Al", "Al", "Al", "Al", "Al", "Al", "Al", "Al", "Al", "Al", "Al", "Al", "Al", "Al", "Al", "Al", "Al", "Al", "Al", "Al", "Al", "Al", "Al", "Al", "Al", "Al", "Al", "Al", "Al", "Al"], "positions_A": [[-10.045, 8.22, 19.796], [-8.373, 9.648, 19.771], [-8.407, 10.399, 17.607], [-10.001, 11.947, 17.583], [-10.0, 12.808, 19.794], [-8.375, 14.248, 19.754], [-8.364, 15.151, 17.549], [-10.061, 16.615, 17.645], [-6.727, 8.192, 19.836], [-5.098, 9.657, 19.811], [-5.13, 10.391, 17.592], [-6.761, 11.916, 17.579], [-6.734, 12.817, 19.724], [-5.076, 14.243, 19.678], [-5.059, 15.127, 17.514], [-6.712, 16.641, 17.635], [-3.46, 8.205, 19.812], [-1.808, 9.66, 19.896], [-1.811, 10.365, 17.748], [-3.45, 11.861, 17.502], [-3.456, 12.798, 19.691], [-1.816, 14.229, 19.725], [-1.772, 15.163, 17.582], [-3.42, 16.656, 17.597], [-0.145, 8.208, 19.817], [1.501, 9.658, 19.779], [1.518, 10.444, 17.603], [-0.203, 11.886, 17.593], [-0.158, 12.816, 19.759], [1.466, 14.261, 19.759], [1.443, 15.096, 17.546], [-0.129, 16.672, 17.625], [-1.785, 5.461, 15.068], [-0.755, 2.784, 15.047], [-0.104, -0.119, 15.114], [-4.426, 4.646, 15.115], [-3.413, 1.88, 14.974], [-2.722, -0.918, 15.077], [-6.974, 3.623, 15.1], [-6.026, 0.905, 15.027], [-5.356, -1.828, 14.968], [-9.646, 2.849, 15.018], [-8.665, 0.105, 15.109], [-7.971, -2.796, 15.0], [-12.263, 1.768, 14.969], [-11.219, -0.91, 15.085], [-10.661, -3.671, 15.042], [-0.876, 7.338, 13.062], [-13.147, 0.0, 13.062], [-12.27, -2.752, 13.062], [-3.506, 6.421, 13.062], [-2.629, 3.669, 13.062], [-1.753, 0.917, 13.062], [-6.135, 5.504, 13.062], [-5.259, 2.752, 13.062], [-4.382, 0.0, 13.062], [-8.764, 4.586, 13.062], [-7.888, 1.835, 13.062], [-7.012, -0.917, 13.062], [-11.394, 3.669, 13.062], [-10.517, 0.917, 13.062], [-9.641, -1.835, 13.062], [-13.147, -4.586, 11.044], [-12.27, 1.835, 11.044], [-11.394, -0.917, 11.044], [-2.629, -0.917, 11.044], [-1.753, 5.504, 11.044], [-0.876, 2.752, 11.044], [-5.259, -1.835, 11.044], [-4.382, 4.586, 11.044], [-3.506, 1.835, 11.044], [-7.888, -2.752, 11.044], [-7.012, 3.669, 11.044], [-6.135, 0.917, 11.044], [-10.517, -3.669, 11.044], [-9.641, 2.752, 11.044], [-8.764, 0.0, 11.044], [-12.27, -2.752, 9.02], [-11.394, 3.669, 9.02], [-10.517, 0.917, 9.02], [-1.753, 0.917, 9.02], [-0.876, 7.338, 9.02], [-13.147, 0.0, 9.02], [-4.382, 0.0, 9.02], [-3.506, 6.421, 9.02], [-2.629, 3.669, 9.02], [-7.012, -0.917, 9.02], [-6.135, 5.504, 9.02], [-5.259, 2.752, 9.02], [-9.641, -1.835, 9.02], [-8.764, 4.586, 9.02], [-7.888, 1.835, 9.02], [-11.394, -0.917, 7.0], [-10.517, -3.669, 7.0], [-9.641, 2.752, 7.0], [-0.876, 2.752, 7.0], [-13.147, -4.586, 7.0], [-12.27, 1.835, 7.0], [-3.506, 1.835, 7.0], [-2.629, -0.917, 7.0], [-1.753, 5.504, 7.0], [-6.135, 0.917, 7.0], [-5.259, -1.835, 7.0], [-4.382, 4.586, 7.0], [-8.764, 0.0, 7.0], [-7.888, -2.752, 7.0], [-7.012, 3.669, 7.0]]}, "structure_after_dft": {"cell_A": [[0.0, 9.173, 0.0], [-13.147, -4.587, 0.0], [0.0, 0.0, 26.896]], "symbols": ["P", "P", "P", "P", "P", "P", "P", "P", "P", "P", "P", "P", "P", "P", "P", "P", "P", "P", "P", "P", "P", "P", "P", "P", "P", "P", "P", "P", "P", "P", "P", "P", "Al", "Al", "Al", "Al", "Al", "Al", "Al", "Al", "Al", "Al", "Al", "Al", "Al", "Al", "Al", "Al", "Al", "Al", "Al", "Al", "Al", "Al", "Al", "Al", "Al", "Al", "Al", "Al", "Al", "Al", "Al", "Al", "Al", "Al", "Al", "Al", "Al", "Al", "Al", "Al", "Al", "Al", "Al", "Al", "Al", "Al", "Al", "Al", "Al", "Al", "Al", "Al", "Al", "Al", "Al", "Al", "Al", "Al", "Al", "Al", "Al", "Al", "Al", "Al", "Al", "Al", "Al", "Al", "Al", "Al", "Al", "Al", "Al", "Al", "Al"], "positions_A": [[-10.037, 8.227, 19.821], [-8.365, 9.668, 19.805], [-8.389, 10.384, 17.612], [-9.985, 11.943, 17.604], [-9.975, 12.804, 19.822], [-8.348, 14.246, 19.809], [-8.366, 15.186, 17.584], [-10.05, 16.67, 17.652], [-6.718, 8.206, 19.838], [-5.092, 9.68, 19.822], [-5.101, 10.412, 17.581], [-6.753, 11.934, 17.571], [-6.714, 12.806, 19.75], [-5.069, 14.258, 19.747], [-5.052, 15.116, 17.557], [-6.688, 16.656, 17.616], [-3.446, 8.224, 19.823], [-1.787, 9.68, 19.88], [-1.798, 10.358, 17.702], [-3.418, 11.891, 17.57], [-3.438, 12.815, 19.777], [-1.804, 14.261, 19.77], [-1.762, 15.184, 17.591], [-3.428, 16.674, 17.6], [-0.127, 8.216, 19.838], [1.53, 9.672, 19.81], [1.561, 10.457, 17.614], [-0.183, 11.888, 17.585], [-0.163, 12.82, 19.786], [1.462, 14.274, 19.821], [1.444, 15.103, 17.6], [-0.114, 16.702, 17.642], [-1.783, 5.48, 15.06], [-0.756, 2.794, 15.035], [-0.102, -0.11, 15.076], [-4.426, 4.66, 15.071], [-3.427, 1.915, 14.994], [-2.729, -0.898, 15.076], [-6.966, 3.605, 15.078], [-6.025, 0.887, 15.024], [-5.36, -1.826, 14.979], [-9.658, 2.861, 15.027], [-8.675, 0.098, 15.103], [-7.975, -2.841, 15.02], [-12.253, 1.746, 14.992], [-11.243, -0.915, 15.025], [-10.663, -3.682, 15.027], [-0.876, 7.338, 13.042], [-13.147, 0.0, 13.042], [-12.27, -2.752, 13.042], [-3.506, 6.421, 13.042], [-2.629, 3.669, 13.042], [-1.753, 0.917, 13.042], [-6.135, 5.504, 13.042], [-5.259, 2.752, 13.042], [-4.382, 0.0, 13.042], [-8.764, 4.586, 13.042], [-7.888, 1.835, 13.042], [-7.012, -0.917, 13.042], [-11.394, 3.669, 13.042], [-10.517, 0.917, 13.042], [-9.641, -1.835, 13.042], [-13.147, -4.586, 11.033], [-12.27, 1.835, 11.033], [-11.394, -0.917, 11.033], [-2.629, -0.917, 11.033], [-1.753, 5.504, 11.033], [-0.876, 2.752, 11.033], [-5.259, -1.835, 11.033], [-4.382, 4.586, 11.033], [-3.506, 1.835, 11.033], [-7.888, -2.752, 11.033], [-7.012, 3.669, 11.033], [-6.135, 0.917, 11.033], [-10.517, -3.669, 11.033], [-9.641, 2.752, 11.033], [-8.764, 0.0, 11.033], [-12.27, -2.752, 9.025], [-11.394, 3.669, 9.025], [-10.517, 0.917, 9.025], [-1.753, 0.917, 9.025], [-0.876, 7.338, 9.025], [-13.147, 0.0, 9.025], [-4.382, 0.0, 9.025], [-3.506, 6.421, 9.025], [-2.629, 3.669, 9.025], [-7.012, -0.917, 9.025], [-6.135, 5.504, 9.025], [-5.259, 2.752, 9.025], [-9.641, -1.835, 9.025], [-8.764, 4.586, 9.025], [-7.888, 1.835, 9.025], [-11.394, -0.917, 7.005], [-10.517, -3.669, 7.005], [-9.641, 2.752, 7.005], [-0.876, 2.752, 7.005], [-13.147, -4.586, 7.005], [-12.27, 1.835, 7.005], [-3.506, 1.835, 7.005], [-2.629, -0.917, 7.005], [-1.753, 5.504, 7.005], [-6.135, 0.917, 7.005], [-5.259, -1.835, 7.005], [-4.382, 4.586, 7.005], [-8.764, 0.0, 7.005], [-7.888, -2.752, 7.005], [-7.012, 3.669, 7.005]]}}, {"contact_thickness": "6 planes", "contact_strains": [0.0285, -0.0173], "area_A2": 120.59, "weight": 0.5, "values": {"electron_barrier_eV": 0.472, "hole_barrier_eV": 1.045, "work_function_of_slab_underside_eV": 4.434, "vacuum_level_change_on_adding_sheet_eV": 0.192, "rigid_work_of_separation_J_per_m2": 0.601, "spacing_between_outer_planes_A": 2.602}, "largest_force_eV_per_A": 0.025, "structure_from_learned_potential": {"cell_A": [[0.0, 9.173, 0.0], [-13.147, -4.587, 0.0], [0.0, 0.0, 28.901]], "symbols": ["P", "P", "P", "P", "P", "P", "P", "P", "P", "P", "P", "P", "P", "P", "P", "P", "P", "P", "P", "P", "P", "P", "P", "P", "P", "P", "P", "P", "P", "P", "P", "P", "Al", "Al", "Al", "Al", "Al", "Al", "Al", "Al", "Al", "Al", "Al", "Al", "Al", "Al", "Al", "Al", "Al", "Al", "Al", "Al", "Al", "Al", "Al", "Al", "Al", "Al", "Al", "Al", "Al", "Al", "Al", "Al", "Al", "Al", "Al", "Al", "Al", "Al", "Al", "Al", "Al", "Al", "Al", "Al", "Al", "Al", "Al", "Al", "Al", "Al", "Al", "Al", "Al", "Al", "Al", "Al", "Al", "Al", "Al", "Al", "Al", "Al", "Al", "Al", "Al", "Al", "Al", "Al", "Al", "Al", "Al", "Al", "Al", "Al", "Al", "Al", "Al", "Al", "Al", "Al", "Al", "Al", "Al", "Al", "Al", "Al", "Al", "Al", "Al", "Al"], "positions_A": [[-10.039, 8.212, 21.808], [-8.368, 9.643, 21.78], [-8.402, 10.395, 19.617], [-9.998, 11.94, 19.591], [-9.996, 12.802, 21.797], [-8.37, 14.242, 21.758], [-8.359, 15.144, 19.559], [-10.054, 16.608, 19.66], [-6.721, 8.187, 21.842], [-5.093, 9.653, 21.819], [-5.124, 10.387, 19.604], [-6.755, 11.911, 19.589], [-6.728, 12.812, 21.73], [-5.071, 14.24, 21.685], [-5.054, 15.122, 19.527], [-6.706, 16.635, 19.644], [-3.453, 8.202, 21.82], [-1.802, 9.658, 21.901], [-1.805, 10.362, 19.752], [-3.444, 11.858, 19.513], [-3.451, 12.793, 21.698], [-1.811, 14.224, 21.728], [-1.769, 15.158, 19.59], [-3.416, 16.651, 19.608], [-0.141, 8.202, 21.827], [1.505, 9.652, 21.787], [1.524, 10.441, 19.613], [-0.196, 11.883, 19.599], [-0.154, 12.81, 21.762], [1.472, 14.255, 21.767], [1.448, 15.087, 19.558], [-0.124, 16.663, 19.638], [-1.785, 5.461, 17.068], [-0.754, 2.787, 17.044], [-0.107, -0.115, 17.097], [-4.427, 4.648, 17.109], [-3.412, 1.88, 16.967], [-2.723, -0.919, 17.072], [-6.973, 3.622, 17.101], [-6.025, 0.908, 17.02], [-5.357, -1.826, 16.959], [-9.645, 2.849, 17.015], [-8.664, 0.107, 17.107], [-7.973, -2.795, 16.996], [-12.264, 1.771, 16.961], [-11.219, -0.91, 17.071], [-10.662, -3.671, 17.037], [-0.876, 7.338, 15.054], [-13.147, 0.0, 15.054], [-12.27, -2.752, 15.054], [-3.506, 6.421, 15.054], [-2.629, 3.669, 15.054], [-1.753, 0.917, 15.054], [-6.135, 5.504, 15.054], [-5.259, 2.752, 15.054], [-4.382, 0.0, 15.054], [-8.764, 4.586, 15.054], [-7.888, 1.835, 15.054], [-7.012, -0.917, 15.054], [-11.394, 3.669, 15.054], [-10.517, 0.917, 15.054], [-9.641, -1.835, 15.054], [-13.147, -4.586, 13.054], [-12.27, 1.835, 13.054], [-11.394, -0.917, 13.054], [-2.629, -0.917, 13.054], [-1.753, 5.504, 13.054], [-0.876, 2.752, 13.054], [-5.259, -1.835, 13.054], [-4.382, 4.586, 13.054], [-3.506, 1.835, 13.054], [-7.888, -2.752, 13.054], [-7.012, 3.669, 13.054], [-6.135, 0.917, 13.054], [-10.517, -3.669, 13.054], [-9.641, 2.752, 13.054], [-8.764, 0.0, 13.054], [-12.27, -2.752, 11.034], [-11.394, 3.669, 11.034], [-10.517, 0.917, 11.034], [-1.753, 0.917, 11.034], [-0.876, 7.338, 11.034], [-13.147, 0.0, 11.034], [-4.382, 0.0, 11.034], [-3.506, 6.421, 11.034], [-2.629, 3.669, 11.034], [-7.012, -0.917, 11.034], [-6.135, 5.504, 11.034], [-5.259, 2.752, 11.034], [-9.641, -1.835, 11.034], [-8.764, 4.586, 11.034], [-7.888, 1.835, 11.034], [-11.394, -0.917, 9.023], [-10.517, -3.669, 9.023], [-9.641, 2.752, 9.023], [-0.876, 2.752, 9.023], [-13.147, -4.586, 9.023], [-12.27, 1.835, 9.023], [-3.506, 1.835, 9.023], [-2.629, -0.917, 9.023], [-1.753, 5.504, 9.023], [-6.135, 0.917, 9.023], [-5.259, -1.835, 9.023], [-4.382, 4.586, 9.023], [-8.764, 0.0, 9.023], [-7.888, -2.752, 9.023], [-7.012, 3.669, 9.023], [-10.517, 0.917, 7.0], [-9.641, -1.835, 7.0], [-8.764, 4.586, 7.0], [-13.147, 0.0, 7.0], [-12.27, -2.752, 7.0], [-11.394, 3.669, 7.0], [-2.629, 3.669, 7.0], [-1.753, 0.917, 7.0], [-0.876, 7.338, 7.0], [-5.259, 2.752, 7.0], [-4.382, 0.0, 7.0], [-3.506, 6.421, 7.0], [-7.888, 1.835, 7.0], [-7.012, -0.917, 7.0], [-6.135, 5.504, 7.0]]}, "structure_after_dft": {"cell_A": [[0.0, 9.173, 0.0], [-13.147, -4.587, 0.0], [0.0, 0.0, 28.901]], "symbols": ["P", "P", "P", "P", "P", "P", "P", "P", "P", "P", "P", "P", "P", "P", "P", "P", "P", "P", "P", "P", "P", "P", "P", "P", "P", "P", "P", "P", "P", "P", "P", "P", "Al", "Al", "Al", "Al", "Al", "Al", "Al", "Al", "Al", "Al", "Al", "Al", "Al", "Al", "Al", "Al", "Al", "Al", "Al", "Al", "Al", "Al", "Al", "Al", "Al", "Al", "Al", "Al", "Al", "Al", "Al", "Al", "Al", "Al", "Al", "Al", "Al", "Al", "Al", "Al", "Al", "Al", "Al", "Al", "Al", "Al", "Al", "Al", "Al", "Al", "Al", "Al", "Al", "Al", "Al", "Al", "Al", "Al", "Al", "Al", "Al", "Al", "Al", "Al", "Al", "Al", "Al", "Al", "Al", "Al", "Al", "Al", "Al", "Al", "Al", "Al", "Al", "Al", "Al", "Al", "Al", "Al", "Al", "Al", "Al", "Al", "Al", "Al", "Al", "Al"], "positions_A": [[-10.029, 8.219, 21.816], [-8.36, 9.664, 21.806], [-8.381, 10.382, 19.614], [-9.984, 11.936, 19.602], [-9.974, 12.795, 21.808], [-8.348, 14.245, 21.793], [-8.361, 15.17, 19.58], [-10.044, 16.656, 19.648], [-6.714, 8.197, 21.834], [-5.087, 9.672, 21.821], [-5.095, 10.408, 19.59], [-6.744, 11.93, 19.578], [-6.715, 12.798, 21.752], [-5.066, 14.249, 21.754], [-5.057, 15.1, 19.575], [-6.687, 16.648, 19.616], [-3.444, 8.206, 21.824], [-1.788, 9.667, 21.876], [-1.796, 10.349, 19.696], [-3.413, 11.89, 19.577], [-3.433, 12.802, 21.772], [-1.798, 14.251, 21.759], [-1.762, 15.171, 19.592], [-3.429, 16.656, 19.607], [-0.125, 8.207, 21.843], [1.53, 9.667, 21.811], [1.557, 10.451, 19.625], [-0.181, 11.881, 19.596], [-0.158, 12.803, 21.775], [1.468, 14.263, 21.811], [1.45, 15.089, 19.601], [-0.113, 16.687, 19.647], [-1.775, 5.472, 17.033], [-0.761, 2.803, 17.009], [-0.085, -0.1, 17.032], [-4.42, 4.648, 17.02], [-3.43, 1.9, 16.962], [-2.723, -0.895, 17.048], [-6.972, 3.606, 17.045], [-6.03, 0.882, 17.002], [-5.346, -1.822, 16.952], [-9.657, 2.859, 17.002], [-8.679, 0.086, 17.064], [-7.967, -2.832, 16.984], [-12.253, 1.758, 16.958], [-11.254, -0.907, 16.994], [-10.648, -3.687, 16.995], [-0.876, 7.338, 15.031], [-13.147, 0.0, 15.031], [-12.27, -2.752, 15.031], [-3.506, 6.421, 15.031], [-2.629, 3.669, 15.031], [-1.753, 0.917, 15.031], [-6.135, 5.504, 15.031], [-5.259, 2.752, 15.031], [-4.382, 0.0, 15.031], [-8.764, 4.586, 15.031], [-7.888, 1.835, 15.031], [-7.012, -0.917, 15.031], [-11.394, 3.669, 15.031], [-10.517, 0.917, 15.031], [-9.641, -1.835, 15.031], [-13.147, -4.586, 13.035], [-12.27, 1.835, 13.035], [-11.394, -0.917, 13.035], [-2.629, -0.917, 13.035], [-1.753, 5.504, 13.035], [-0.876, 2.752, 13.035], [-5.259, -1.835, 13.035], [-4.382, 4.586, 13.035], [-3.506, 1.835, 13.035], [-7.888, -2.752, 13.035], [-7.012, 3.669, 13.035], [-6.135, 0.917, 13.035], [-10.517, -3.669, 13.035], [-9.641, 2.752, 13.035], [-8.764, 0.0, 13.035], [-12.27, -2.752, 11.036], [-11.394, 3.669, 11.036], [-10.517, 0.917, 11.036], [-1.753, 0.917, 11.036], [-0.876, 7.338, 11.036], [-13.147, 0.0, 11.036], [-4.382, 0.0, 11.036], [-3.506, 6.421, 11.036], [-2.629, 3.669, 11.036], [-7.012, -0.917, 11.036], [-6.135, 5.504, 11.036], [-5.259, 2.752, 11.036], [-9.641, -1.835, 11.036], [-8.764, 4.586, 11.036], [-7.888, 1.835, 11.036], [-11.394, -0.917, 9.038], [-10.517, -3.669, 9.038], [-9.641, 2.752, 9.038], [-0.876, 2.752, 9.038], [-13.147, -4.586, 9.038], [-12.27, 1.835, 9.038], [-3.506, 1.835, 9.038], [-2.629, -0.917, 9.038], [-1.753, 5.504, 9.038], [-6.135, 0.917, 9.038], [-5.259, -1.835, 9.038], [-4.382, 4.586, 9.038], [-8.764, 0.0, 9.038], [-7.888, -2.752, 9.038], [-7.012, 3.669, 9.038], [-10.517, 0.917, 7.038], [-9.641, -1.835, 7.038], [-8.764, 4.586, 7.038], [-13.147, 0.0, 7.038], [-12.27, -2.752, 7.038], [-11.394, 3.669, 7.038], [-2.629, 3.669, 7.038], [-1.753, 0.917, 7.038], [-0.876, 7.338, 7.038], [-5.259, 2.752, 7.038], [-4.382, 0.0, 7.038], [-3.506, 6.421, 7.038], [-7.888, 1.835, 7.038], [-7.012, -0.917, 7.038], [-6.135, 5.504, 7.038]]}}], "notes_on_the_results": {"known_limit": "For monolayer phosphorene on Al(100), the barriers depend on where in the sheet its HSE06 edges are lined up. If r²SCAN+rVV10's potential is read at the face that is away from the contact, in place of the innermost atoms, the electron barrier is about 0.16 eV higher, and the hole barrier as much lower, which is 11% of the sheet's gap. Which reading is the better is untested here, so that is an uncertainty, and not a correction. Both come from the same runs of our DFT code, and differ because the contact doesn't shift the potential evenly through the sheet."}, "run_times": ["starting structure from the learned potential PET-MAD, 2 runs (107 to 122 atoms): 42 to 78 s each on 16 vCPUs (AMD EPYC, Intel Xeon).", "r²SCAN+rVV10 relaxation in our DFT code, 2 runs (107 to 122 atoms): 77 to 100 s each on 60 vCPUs (AMD EPYC).", "r²SCAN+rVV10 single point in our DFT code, 2 runs (107 to 122 atoms): 58 to 82 s each on 60 vCPUs (AMD EPYC, Intel Xeon).", "r²SCAN+rVV10 single points on the whole and its two parts in our DFT code, 2 runs (107 to 122 atoms): 64 to 75 s each on 60 vCPUs (Intel Xeon)."]}